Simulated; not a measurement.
{"formula": "AgPb5Br12", "space_group": "C2/m", "property": "band gap", "method": {"name": "HSE06, without phonons or spin–orbit coupling, but for the values that name the coupling", "program": "dft", "known_error": "We have no test on such magnets, and in our tests on 44 magnetic insulators of 3d metals HSE06 missed the measured gap by 0.7 eV on average."}, "notes": ["That is with the moments along c, and is only an estimate, since a magnet's band edges may be other states in the two methods.", "The remaining notes are on the crystal's structure and ground state.", "r²SCAN+rVV10 can choose the wrong magnetic order, or give one to a crystal that really has none."], "caution": "The crystal's structure or ground state is in some doubt; see the notes after the results.", "structure": {"cell": {"a": 7.582, "b": 12.984, "c": 12.769, "beta": 103.51}, "sites": [["Ag", "2a", 0, 0, 0], ["Pb", "2d", 0, 0.5, 0.5], ["Pb", "4g", 0, 0.3398, 0], ["Pb", "4h", 0, 0.1667, 0.5], ["Br", "4i", 0.1158, 0, 0.3654], ["Br", "4i", 0.2902, 0, 0.8637], ["Br", "8j", 0.1957, 0.1437, 0.121], ["Br", "8j", 0.1136, 0.3324, 0.3618]], "relaxed_in": "r²SCAN+rVV10", "starting_structure": "a calculated one from the Alexandria database"}, "values": {"band_gap_eV": 1.02, "gap_type": null, "least_direct_gap_eV": null, "band_gap_with_spin_orbit_eV": 0.96, "sizes_of_the_largest_moments_within_atomic_spheres_μB": {"Ag": 0.33, "Br": 0.13}}, "ground_state": {"method": "r²SCAN+rVV10", "program": "dft", "energy_above_hull_meV_per_atom": 51, "band_gap_eV": 0.49, "band_gap_with_spin_orbit_eV": 0.43, "magnetic_order": "antiferromagnetic", "kind_of_order_is_decided_in_this_method": false}, "notes_on_the_results": {"notes": ["Whether the gap is direct is left open, since the calculated cell, of 36 atoms, is nearly 6 copies of a smaller one, whose bands it folds together.", "The gap with spin–orbit coupling is HSE06's, less the 0.06 eV that the coupling takes from the gap in r²SCAN+rVV10 on this structure.", "The coupling changes the ground state's gap by at most a third, and on average narrows its direct gaps by under a third of the least one, so the bands are taken not to be inverted by it.", "The remaining notes are on the crystal's structure and ground state.", "The crystal's relaxation moved far from the starting structure.", "The magnetic order is undecided, since the lowest states are too close to rank with confidence. The spins lie 7.5 Å or more apart and hardly couple, so they would be paramagnetic at all but the lowest temperatures.", "The ground state's band edges weren't searched for again with spin–orbit coupling, so its gap with that may be too wide."]}, "run_times": {"this_property": ["HSE06 single point with band energies (36 atoms, 9 k-points, bands at 7 k-points, spin-polarised): 1.9 min on 32 vCPUs (Intel Xeon)."]}}